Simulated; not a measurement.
{"formula": "Ir6Zn5Ge", "space_group": "Cmmm", "property": "Bader charges", "method": {"name": "r²SCAN, with Bader's analysis of the density", "program": "our DFT code", "known_error": "In our tests on over 100 crystals, our DFT code's and VASP's mean charges of an element differed by 0.01 e in the median, and by about 0.3 e at most, in perchlorates, where our DFT code's match a calculation with all the electrons."}, "notes": ["A Bader charge is not an oxidation state: in a salt it's usually smaller, and in an alloy it also counts how the atoms share the space.", "Our own script averages the atoms' charges, and gives any maximum of the density on a bond between two like atoms of a non-metal or metalloid to those atoms.", "Electrons between the atoms, as in an electride, count as an atom's unless the density has a maximum there.", "The values leave out spin–orbit coupling."], "values": {"mean_charges_e": {"Ir": -0.66, "Zn": 0.63, "Ge": 0.77}, "mean_basin_volumes_Å3": {"Ir": 17.5, "Zn": 9.5, "Ge": 10.6}}, "structure": {"cell": {"a": 4.249, "b": 12.755, "c": 6.01}, "sites": [["Ir", "4k", 0, 0, 0.2574], ["Ir", "8n", 0, 0.3373, 0.2513], ["Zn", "2b", 0.5, 0, 0], ["Zn", "4i", 0, 0.1674, 0], ["Zn", "4j", 0, 0.1727, 0.5], ["Ge", "2c", 0.5, 0, 0.5]], "relaxed_in": "r²SCAN", "starting_structure": "a calculated one from the Alexandria database"}, "ground_state": {"method": "r²SCAN", "program": "our DFT code", "energy_above_hull_meV_per_atom": 8, "magnetic_order": "none"}, "run_times": {"this_property": ["Our DFT code, r²SCAN single point with Bader charges (12 atoms, 540 k-points): 54 s on 4 vCPUs (AMD EPYC)."]}}